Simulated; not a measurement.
{"formula": "ScRhIn", "space_group": "Cmcm", "property": "plasma frequency and Fermi velocity", "method": {"name": "r²SCAN", "program": "The DFT code and BoltzTraP2 26.3.1", "known_error": "In our tests on 28 metals, its plasma frequencies missed the measured ones by 13% in the median and were mostly too high, most of all in the magnets Fe and FeSn, at 1.7 and 2.6 times the measured."}, "notes": ["BoltzTraP2 interpolated the bands from 2020 irreducible k-points. The sums over the Fermi surface are at 300 K, without spin–orbit coupling. The plasma frequency is Drude's, unscreened. All electrons are taken to have one mean free path λ, which isn't calculated. Correlations that make electrons heavier are left out."], "values": {"plasma_frequency_eV": 3.88, "rms_fermi_velocity_1e5_m_per_s": 4.42, "resistivity_times_mean_free_path_1e-16_ohm_m2": 15.9, "lowest_plasma_frequency_eV": 3.55, "highest_plasma_frequency_eV": 4.07, "resistivity_times_mean_free_path_along_best_axis_1e-16_ohm_m2": 14.5, "resistivity_times_mean_free_path_along_worst_axis_1e-16_ohm_m2": 17.9}, "structure": {"cell": {"a": 4.275, "b": 11.977, "c": 4.411}, "sites": [["Sc", "4c", 0, 0.113, 0.25], ["Rh", "4c", 0, 0.7553, 0.25], ["In", "4c", 0, 0.4, 0.25]], "relaxed_in": "r²SCAN", "starting_structure": "a calculated one from the Alexandria database"}, "ground_state": {"method": "r²SCAN", "program": "dft", "energy_above_hull_meV_per_atom": 73, "magnetic_order": "none"}, "notes_on_the_results": {"notes": ["The plasma frequency is 4.07 eV along a, 3.99 along b and 3.55 along c, with a root mean square of 3.88. On their own k-mesh, these sums have 0.55 states per eV and atom at the Fermi level.", "The resistivity times λ is 14.5 × 10⁻¹⁶ Ω m² along a, 15.8 along b and 17.9 along c, with a harmonic mean of 15.9."]}, "run_times": {"this_property": ["r²SCAN single point with band energies (6 atoms, 400 k-points, bands at 132 k-points): 20 s on 4 vCPUs (Intel Xeon).", "r²SCAN single point with band energies, 6 runs (6 atoms, 400 k-points): from 4 s (bands at 320 k-points) to 19 s (bands at 791 k-points) on 16 vCPUs, summing to 57 s.", "BoltzTraP2, band interpolation and Boltzmann transport, 4 runs (6 atoms, 6 bands): from 6 s (132 irreducible k-points) to 28 s (2,020 irreducible k-points) on 4 vCPUs (AMD EPYC), summing to 49 s.", "Together these used 20 vCPU-minutes."]}}